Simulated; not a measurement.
{"formula": "GeSeS", "space_group": "P2_1/c", "property": "point defect", "of": {"defect": "interstitial Se"}, "method": {"name": "HSE06 supercell at one k-point, with the atoms held where r²SCAN+rVV10 left them after a search in PBEsol, and corrected for its size", "program": "VASP 6.6.1, with our DFT code for the band gap and the permittivities, and pydefect 0.10.1 for the correction", "known_error": "This sort of defect wasn't checked systematically, but donors' levels deeper than 0.1 eV were 0.3 eV from measured ones on average, and anion vacancies' 0.5 eV."}, "notes": ["Charges from +4 to −2 were calculated, in a supercell of 48 atoms whose images lie 11.5 Å apart. There, at one mean-value k-point, away from Γ, VASP relaxed 32 defect structures with PBEsol, and then, with r²SCAN+rVV10, the best at each charge that the defect held. A relaxation stops, often at its first step in the second functional, once it is predicted to gain under 4 meV more in the first or 8 meV in the second, and that gain is counted. One that runs out of steps may have up to 50 meV left. The size correction (after Kumagai and Oba) uses a static permittivity of 5.7 to 8.2 by axis.", "Each charge's spin was chosen at a k-point that splits degenerate levels, and in PBEsol unless another came close there, so a higher one may be the true one. Only its likeliest places were calculated, so a lower one may have been missed. Only the nearest neighbours are listed, so longer bonds may be left out.", "The remaining notes are on the crystal's structure and ground state.", "The gap in r²SCAN+rVV10 is typically 20 to 30% too narrow, by our tests."], "caution": "Some of these results are doubtful; see the notes after them.", "values": {"host_band_gap_eV": 2.61, "stable_charges": [2, 1, 0], "transition_levels": [{"charges": "+2/+1", "above_valence_band_eV": 0.07, "below_conduction_band_eV": 2.54}, {"charges": "+1/0", "above_valence_band_eV": 0.41, "below_conduction_band_eV": 2.2}]}, "structure": {"cell": {"a": 6.207, "b": 8.434, "c": 5.989, "beta": 99.86}, "sites": [["Ge", "4e", 0.1269, 0.1388, 0.1275], ["Se", "4e", 0.2529, 0.6076, 0.5073], ["S", "4e", 0.2533, 0.1385, 0.4985]], "relaxed_in": "r²SCAN+rVV10", "starting_structure": "a calculated one, made by putting other elements into a structure from the Materials Project or the Crystallography Open Database and relaxing it with the learned potential PET-OMat"}, "ground_state": {"method": "r²SCAN+rVV10", "program": "our DFT code", "energy_above_hull_meV_per_atom": 7, "magnetic_order": "none"}, "notes_on_the_results": {"notes": ["VASP then ran HSE06 on four of the defect's structures and on the perfect cell, with the atoms held. Those are the states that were stable in r²SCAN or might become so, and the hybrid hasn't tested any other charge. The valence-band top is the perfect cell's highest level, moved by r²SCAN's step from its k-point to the true top, and the gap of 2.6 eV is HSE06's by our DFT code.", "As the Fermi level rises through the gap, the defect's charge goes from +2 to +1, then 0. (+2/+1) lies 0.07 eV above the valence-band top and 2.54 eV below the conduction-band bottom. (+1/0) lies 0.41 eV above the valence-band top and 2.20 eV below the conduction-band bottom. No negative state was found to be stable in the gap (though the crossing (0/−2) lies only 0.29 eV inside the conduction band).", "Counting from the valence-band top, the study from r²SCAN+rVV10's energies, in the same gap, has (+1/0) at 0.49 eV.", "At a charge of 0, it has 1 Ge at 2.36 Å and 2 Se at 2.37 to 2.87 Å, and one Se atom has moved 1.2 Å away from it. At a charge of +1, with one unpaired electron and 69% of the atoms' spin on two Se, it has 1 Se at 2.32 Å and 1 Ge at 2.40 Å, and one Se atom has moved 1.1 Å away from it. At a charge of +2, it has 1 S at 2.41 Å and 2 Se at 2.42 to 2.69 Å.", "At a charge of +4, +2 and −2 at least one starting structure didn't settle, or rearranged the whole cell, and is left out. That near the valence-band top, and at so high a charge, (+2/+1) may not lie in the gap at all, given the error of the correction for the cell's size.", "HSE06 often makes so wide a gap too narrow, by a few tenths of an eV or, in the widest, by over 2 eV, so levels may lie further from one edge or both than is given, and one just inside the true gap may be missed."]}, "run_times": {"this_property": ["Our DFT code, r²SCAN single point, 2 runs (12 atoms): 9 s (36 k-points) and 17 s (126 k-points) on 4 vCPUs (AMD EPYC).", "Our DFT code, r²SCAN single point with band energies, 2 runs (12 atoms, 36 k-points): 8 s (bands at 56 k-points) and 12 s (bands at 95 k-points) on 16 vCPUs (AMD EPYC).", "Our DFT code, r²SCAN single point with band energies, 3 runs (12 atoms): from 13 s (36 k-points, bands at 30 k-points) to 17 s (60 k-points, bands at 4 k-points) on 4 vCPUs (AMD EPYC), summing to 46 s.", "Our DFT code, HSE06 single point with band energies (12 atoms, 45 k-points, bands at 6 k-points): 2.6 min on 16 vCPUs (AMD EPYC).", "Our DFT code, r²SCAN DFPT Γ-point phonons, permittivity and Born charges with their ground state (12 atoms, 60 k-points, further k-points of its own for the field's response): 53 s on 16 vCPUs (AMD EPYC).", "pydefect, finite-size charge corrections, 41 runs: 2 to 3 s each on 4 vCPUs (AMD EPYC), summing to 87 s.", "Its runs, timed or not, include those on the perfect crystal, and the semilocal search for the defect's structures."]}}